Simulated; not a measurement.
{"film": "amorphous In–Ga–Zn oxide (In:Ga:Zn = 1:3:2)", "defect": "one added H", "method": "Plane-wave PAW DFT in VASP 6.6.1, with the potentials In_d, Ga_d_GW, Zn, O and H, at 450 eV, in a periodic amorphous cell of about 72 metal atoms, made self-consistent at the one k-point (¼, ¼, ¼). Each run begins with a rough one in PBEsol, which in a charged cell gives a BRMIX warning, as it starts from neutral atoms. Every run is a single point at a structure that r²SCAN relaxed in our DFT code, in a cell that a learned potential had quenched. A defect's structure is a minimum from a search about one site. It needn't be the lowest there, nor its charge the stable one. The cell has one defect for about 100 O, and a uniform background cancels any charge. Its O are matched to the perfect film's by the least movement, which also names any vacant site, and a distance from the defect is from the nearest of that site and its H. r²SCAN and LAK are meta-GGAs, and HSE06 is a screened hybrid. A quadrupole coupling, as NMR sees it, is C_Q = eQV_zz/h, where V_zz is the largest principal value in size of the electric field gradient at the nucleus, with the atoms at rest and no spin. η is that tensor's asymmetry, from 0 to 1, and near 1 the sign of C_Q means little. Q is 2.85783 for ²H, −25.58 for ¹⁷O, 772 for ¹¹⁵In, 107 for ⁷¹Ga and 122 for ⁶⁷Zn, in mb (Pyykkö, Mol. Phys. 116, 1328, 2018), the last good to 8%. The cores are frozen, so their polarisation is left out. The atoms described are any H, any hydroxyl's O, the nearest metal to any H on metal and, where electrons are trapped, the nearby metal or pair of metals whose spheres gain most s electrons in r²SCAN. Beside an H, those must also match the metals that hold the electrons in our DFT code. If that leaves no O or no metal, the most changed one is added, which is that within 4 Å whose 1s level the defect moves most, up or down. In, Ga and Zn count as bonded to O within 2.65, 2.35 and 2.5 Å, and to H within 2.45, 2.2 and 2.25, and H to O within 1.3.", "film's_making": "The film is modelled by 8 cubic, periodic and stoichiometric cells of 168 atoms, with no surface and no hydrogen of their own. A learned potential cooled each from a melt, at 10 K/ps from 1,900 to 700 K, at no pressure. r²SCAN relaxed the cells to zero pressure, though a cube keeps a shear stress of about 1 GPa, and aged them: it put a vacancy (neutral, and +2) or a proton at each O, or a hydride beside each metal atom, relaxed, undid that and relaxed again, and kept any form that was over 0.04 eV lower with no O–O or metal–metal bond. A wider search can still find lower ones. A sputtered or ALD film isn't made so, and its structure may differ.", "known_errors": "Against PySCF's r²SCAN with all electrons in 11 small molecules, the gradients at In, Ga and Zn were on average 10 to 12% too small with the usual potentials, and 2 to 4% with semicore ones, which free the next s and p shells. With either they were about 4% too small at O, and 3% too large at H. In four cells of amorphous InGaZnO₄, semicore potentials raised In's by 10%, Ga's by 9% and Zn's by 4%. No value here is corrected for that. In five defects' cells with the usual potentials, a cutoff of 600 eV or four k-points moved an element's in r²SCAN by under 1% on average. No larger cell was tried, and no second code has repeated a film.", "lab_check": "Against seven measured couplings of Zn, Ga and O in crystalline oxides and hydroxides, r²SCAN's median miss was 20%, which misses our bar of 15%, LAK's 20% and HSE06's 18%. r²SCAN's were 20 to 26% too small at three Ga, 43% at the one Zn, and up to 17% too large at three O. With semicore potentials, which we tried afterwards, its median miss was 18%. We found none at In or H, or in a film.", "series": "Quadrupole couplings: added H atoms in amorphous In–Ga–Zn oxide (In:Ga:Zn = 1:3:2)", "cell": {"name": "cell 2, site 167", "atoms_with_no_defect": "In12 Ga36 Zn24 O96", "side_Å": 12.81, "film's_density_g/cm³": 5.48}, "charge": "+1", "hydrogen_is": "a hydroxyl", "atoms_within_4_Å_of_the_defect_or_described_below,_by_their_numbers_in_this_cell,_xyz_in_Å": "H 168: 0.00 0.00 0.00; O 96: 0.12 -0.03 -1.01; O 165: -0.10 0.06 1.62; Ga 28: 1.89 0.72 -1.43; O 128: 1.64 1.93 0.11; Zn 71: 0.17 -1.91 -1.69; Zn 52: -1.65 1.27 1.57; Zn 64: -1.53 0.67 -2.06; Zn 67: 1.54 0.99 1.97; Ga 24: 0.17 -1.71 2.16; O 73: 1.63 -2.10 1.09; O 137: -2.93 0.01 0.73; O 167: -1.65 2.41 -1.41; O 157: -1.34 -2.61 1.68; In 4: -0.02 3.39 -0.38; O 121: 1.69 -1.29 -2.71; O 86: -2.55 -1.00 -2.22; O 82: 3.40 -0.21 -0.97; Ga 13: -2.91 -1.70 1.38; O 132: -1.26 3.18 1.34; O 114: -0.13 -3.68 -0.95", "nuclei": [{"nucleus": "²H of atom 168", "is": "a hydroxyl's H", "neighbours_(and_how_many_O_each_metal_has)": "nearest O at 1.013 and 1.62 Å; its O has Ga at 1.97 Å (4 O), Zn at 2.00 Å (4 O), Zn at 2.08 Å (4 O)", "C_Q_MHz": {"r²SCAN": 0.163, "LAK": 0.161, "HSE06": 0.163}, "η": {"r²SCAN": 0.04, "LAK": 0.04, "HSE06": 0.04}}, {"nucleus": "¹⁷O of atom 96", "is": "a hydroxyl's O", "neighbours_(and_how_many_O_each_metal_has)": "Ga at 1.97 Å (4 O), Zn at 2.00 Å (4 O), Zn at 2.08 Å (4 O); H at 1.013 Å", "from_the_defect_Å": 1.01, "in_the_perfect_film": "Ga at 1.85 Å (4 O), Zn at 1.92 Å (4 O), Zn at 1.93 Å (4 O)", "moved_from_there_Å": 0.09, "in_the_perfect_film_in_r²SCAN": {"C_Q_MHz": 4.13, "η": 0.86}, "C_Q_MHz": {"r²SCAN": -3.51, "LAK": -3.78, "HSE06": -3.56}, "η": {"r²SCAN": 0.91, "LAK": 0.81, "HSE06": 0.93}}, {"nucleus": "⁶⁷Zn of atom 64", "is": "the most changed metal within 4 Å", "neighbours": "O at 1.87, 1.96, 2.05 and 2.08 Å; nearest metal Ga at 2.79 Å", "from_the_defect_Å": 2.65, "in_the_perfect_film": "O at 1.89, 1.93, 2.01 and 2.07 Å; nearest metal Ga at 2.79 Å", "moved_from_there_Å": 0.12, "in_the_perfect_film_in_r²SCAN": {"C_Q_MHz": 21.8, "η": 0.64}, "C_Q_MHz": {"r²SCAN": -28.8, "LAK": -29.0, "HSE06": -30.1}, "η": {"r²SCAN": 0.22, "LAK": 0.22, "HSE06": 0.2}}], "other_atoms_within_4_Å": {"columns": "the atom (and its neighbours), its distance from the defect in Å, C_Q in MHz in the perfect film in r²SCAN, the same here in r²SCAN, LAK and HSE06, and η here in r²SCAN", "rows": ["O 165 (GaZn2) 1.62 3.83 3.15 2.94 3.29 0.81", "Ga 28 (4 O) 2.47 23.2 20.6 20.7 21.1 0.42", "O 128 (In2GaZn) 2.54 -3.17 -3.19 -3.08 -3.26 0.73", "Zn 71 (4 O) 2.56 27.5 24.8 25.2 25.3 0.94", "Zn 52 (4 O) 2.61 15.7 -11.7 -12.0 -12.2 0.61", "Zn 67 (4 O) 2.69 15.8 -12.3 -12.5 -12.8 0.23", "Ga 24 (4 O) 2.77 -6.7 11.0 10.9 11.3 0.69", "O 73 (Ga2Zn) 2.87 4.71 4.76 4.45 4.94 0.56", "O 137 (Ga2Zn) 3.01 5.08 4.82 4.56 4.96 0.40", "O 167 (InGaZn) 3.25 5.28 5.40 4.97 5.63 0.33", "O 157 (Ga2Zn) 3.38 5.35 5.35 5.01 5.52 0.40", "In 4 (5 O) 3.41 331 329 326 345 0.49", "O 121 (InGaZn) 3.44 2.84 2.20 2.02 2.35 0.75", "O 86 (Ga2Zn) 3.53 4.92 4.81 4.52 4.97 0.48", "O 82 (Ga2Zn) 3.54 5.12 5.01 4.60 5.23 0.47", "Ga 13 (4 O) 3.64 12.6 12.4 12.5 12.7 0.72", "O 132 (In2Zn2) 3.68 2.64 2.53 2.41 2.56 0.75", "O 114 (Zn4) 3.80 -1.98 -1.99 -1.88 -2.08 0.53"]}, "run_times": ["r²SCAN ground state, with core levels and field gradients, in VASP, 2 runs (168 to 169 atoms): 535 to 660 s each on 16 vCPUs (AMD EPYC).", "LAK ground state, with core levels and field gradients, in VASP (169 atoms): 635 s on 16 vCPUs (AMD EPYC).", "HSE06 ground state, with core levels and field gradients, in VASP (169 atoms): 3,041 s on 16 vCPUs (Intel Xeon)."]}